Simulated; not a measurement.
{"formula": "LaCoO3", "space_group": "C2/c", "property": "refractive index and optical absorption", "method": {"name": "r²SCAN+U by independent particles, moved to HSE06's gap, without excitons, local fields, phonons or spin–orbit coupling", "program": "dft"}, "notes": ["r²SCAN+U misplaces the f levels of La, so the transitions from or to them are unreliable.", "The onsets share the error of HSE06's gap. In our tests on eight compounds of Cr, Fe, Co or Ni without moments, HSE06's gap was always wider than the measured one, by 0.5 to 2.3 eV, about as much as it lay above plain r²SCAN's.", "The remaining notes are on the crystal's structure and ground state.", "A crystal with this formula and space group has been made, but this one began from another, predicted structure, and needn't have the same arrangement of atoms.", "In a compound of low-spin Fe, Co or Ni without moments, the gap in r²SCAN+U can be too wide as well as too narrow."], "caution": "Some of these results are doubtful; see the notes after them.", "structure": {"cell": {"a": 5.331, "b": 9.175, "c": 4.827, "beta": 100.44}, "sites": [["La", "4e", 0, 0.3327, 0.25], ["Co", "4a", 0, 0, 0], ["O", "4e", 0, 0.8384, 0.25], ["O", "8f", 0.2441, 0.0795, 0.3058]], "relaxed_in": "r²SCAN+U (U = 2.3 eV on Co)", "starting_structure": "a calculated one from the Alexandria database"}, "values": {"refractive_index_at_long_wavelengths": 2.28, "electronic_permittivity": 5.21, "refractive_index_at_589_nm": 2.36, "refractive_index_at_589_nm_by_polarisation": {"at 9° from a": 2.31, "along b": 2.32, "nearly perpendicular to the ab plane": 2.45}, "birefringence_at_long_wavelengths": 0.117, "birefringence_at_589_nm": 0.132, "abbe_number": 22, "onset_of_direct_absorption_at_1_per_μm_eV": 4.06, "onset_above_band_gap_eV": 0.42, "onset_of_direct_absorption_at_10_per_μm_eV": 4.4, "direct_absorption_at_589_nm_per_μm": 0, "efficiency_of_an_ideal_solar_cell_0.5_μm_thick_by_direct_absorption_percent": 0.0}, "ground_state": {"method": "r²SCAN+U", "program": "dft", "energy_above_hull_meV_per_atom": 56, "magnetic_order": "none"}, "notes_on_the_results": {"notes": ["The shift to HSE06's gap, of 1.24 eV, is probably set by d or f levels. It would then be false for the other transitions, and this spectrum far from the real one.", "Every transition is moved up by 1.24 eV, which makes the least direct gap 3.78 eV, as in HSE06. The band gap in HSE06 is 3.64 eV, and without phonons nothing is absorbed between the two.", "The transition across r²SCAN+U's least direct gap, at Γ, is forbidden or nearly so: its Kane energy 2|p|²/m is under 0.01 eV. No transition at that point up to 3.0 eV higher has a mean Kane energy of 1 eV.", "Some polarisation reaches 1 per μm at 4.02 eV, and at 4.17 eV all of them do, a spread of 0.15 eV. The first polarisation lies at 36° from c and the last along b, 90° apart.", "Up to 11 eV, the mean ε₂, smoothed by 0.1 eV, has peaks of 7.0 at 6.0 eV and 5.5 at 9.0 eV.", "If this gap lies between the filled and the empty d levels of Co, HSE06 may overstate it, since in pyrite it sets such levels over 1 eV farther apart than GW does (Zhang and Jiang, 2021, Front. Chem. 9, 747972). The onsets would then be too high, and the index too low.", "The remaining notes are on the crystal's structure and ground state.", "The crystal lies 56 meV per atom above another structure of this formula, one from the Materials Project in space group R-3c."], "on_the_method": {"known_error": "In our test on pyrite, in which so large a shift was set by d levels, this method put the edge of absorption over 1 eV too high."}}, "run_times": {"this_property": ["HSE06 single point with band energies (10 atoms, 80 k-points, bands at 6 k-points): 17 s on 16 vCPUs (AMD EPYC).", "r²SCAN+U single point with independent-particle optics (10 atoms, 336 k-points, 168-point k-mesh for the optics, 108 bands, k·p interpolation between the k-points): 2.0 min on 4 vCPUs (AMD EPYC).", "r²SCAN+U single point with independent-particle optics (10 atoms, 336 k-points, 1 k-point for the optics, 50 empty bands): 31 s on 4 vCPUs (AMD EPYC).", "Together these used 15 vCPU-minutes."]}}